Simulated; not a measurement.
{"formula": "SrTiO3", "space_group": "Pm-3m", "property": "elastic stiffness", "method": {"name": "r²SCAN, from the stresses under strains of about 1% with the atoms relaxed, at 0 K", "program": "dft", "known_error": "In our tests of r²SCAN on semiconductors and insulators without moments, the bulk modulus was typically 6% from the measured one (167 crystals), and the shear modulus 4%, mostly too high (57)."}, "notes": ["The constants are the independent ones, in Voigt's notation.", "The first three moduli are a polycrystal's, as Hill's means of Reuss's and Voigt's bounds, and they give the sound speeds and the Debye temperature. The hydrostatic bulk modulus is a single crystal's, in the limit of zero pressure. The minimum conductivity is Cahill's estimate of what vibrations alone would carry in the same solid fully disordered, at high temperature, and isn't the crystal's.", "An elastically stable crystal can still have unstable vibrations.", "The remaining notes are on the crystal's structure and ground state.", "The gap in r²SCAN is typically 20 to 30% too narrow, by our tests."], "values": {"bulk_modulus_GPa": 190, "shear_modulus_GPa": 122, "young_modulus_GPa": 302, "poisson_ratio": 0.23, "elastically_stable": true, "elastic_constants_GPa": {"C11": 353, "C12": 108, "C44": 122}, "density_g_per_cm3": 5.11, "hydrostatic_bulk_modulus_GPa": 190, "bulk_modulus_bounds_GPa": [190, 190], "shear_modulus_bounds_GPa": [122, 122], "universal_anisotropy_index": 0.0, "bulk_over_shear_modulus": 1.55, "young_moduli_along_x_y_z_GPa": [303, 303, 303], "linear_compressibilities_along_x_y_z_per_TPa": [1.76, 1.76, 1.76], "longitudinal_sound_speed_km_per_s": 8.31, "transverse_sound_speed_km_per_s": 4.89, "mean_sound_speed_km_per_s": 5.42, "debye_temperature_K": 707, "minimum_lattice_thermal_conductivity_W_per_m_K": 1.9}, "measured": ["The measured bulk modulus is 177 GPa, by resonant ultrasound spectroscopy, on a single crystal (Theuss et al., arXiv:2303.03473, 2023).", "The measured isotropic shear modulus is 112.8 GPa, at room temperature, by pulse-echo ultrasonics, on a polycrystal (Carpenter et al., American Mineralogist, 2007).", "The measured isotropic Young's modulus is 285 GPa, at room temperature (quoted by Cordero et al., arXiv:2212.11564, 2022).", "The measured elastic constants are C₁₁ = 322 GPa, C₁₂ = 104 GPa and C₄₄ = 125 GPa, by resonant ultrasound spectroscopy, on a single crystal (Theuss et al., arXiv:2303.03473, 2023).", "Crystals usually soften as they warm, so a modulus that is measured at room temperature tends to lie below the true one at 0 K.", "Measured: C11 318.1 GPa (single crystal, 293 K, ultrasonic).", "Measured: C11 316 GPa (cubic perovskite).", "Measured: C12 102.5 GPa (cubic, single crystal).", "Measured: C12 100.64 GPa (cubic, single crystal, 298 K).", "Measured: C12 102 GPa (cubic perovskite, single crystal, 300 K, resonant ultrasound spectroscopy).", "Measured: C44 123.6 GPa (single crystal, 293 K, ultrasonic).", "Measured: C44 120.8 GPa (cubic perovskite, single crystal, 295 K, resonant ultrasound spectroscopy).", "Measured: C44 123.6 GPa (cubic, single crystal).", "Measured: Debye temperature 515 K (from heat capacity below 9 K, on a single crystal).", "Measured: Debye temperature 433 K (oxygen-deficient, n-type).", "Measured: Debye temperature 689.6 K (perovskite, 298 K, from elastic constants, from room-temperature elastic constants).", "Measured: Poisson's ratio 0.237.", "Measured: Poisson's ratio 0.23.", "Measured: Young's modulus 285 GPa.", "Measured: Young's modulus 267 GPa.", "Measured: bulk modulus 179 GPa.", "Measured: bulk modulus 174 GPa (cubic perovskite, adiabatic).", "Measured: bulk modulus 176 GPa (tausonite, powder, isothermal, static compression).", "Measured: density 5.123 g/cm³ (298 K).", "Measured: density 5.13 g/cm³ (isometric, single crystal).", "Measured: longitudinal speed of sound 8.03 km/s (perovskite, isotropic aggregate value).", "Measured: longitudinal speed of sound 8.03 km/s (perovskite, isotropic aggregate).", "Measured: longitudinal speed of sound 8.03 km/s (perovskite structure, polycrystal).", "Measured: shear modulus 117 GPa (perovskite, isotropic aggregate).", "Measured: shear modulus 116.8 GPa.", "Measured: shear modulus 115 GPa.", "Measured: transverse speed of sound 4.778 km/s (perovskite, 298 K, Hill average of single-crystal elastic constants, ultrasonic pulse).", "Measured: transverse speed of sound 4.77 km/s (perovskite, isotropic aggregate).", "Measured: transverse speed of sound 4.778 km/s (perovskite, cubic, 298 K, Hill average of single-crystal constants, ultrasonic pulse)."], "structure": {"cell": {"a": 3.907}, "sites": [["Sr", "1a", 0, 0, 0], ["Ti", "1b", 0.5, 0.5, 0.5], ["O", "3c", 0, 0.5, 0.5]], "relaxed_in": "r²SCAN", "starting_structure": "a measured one from the Crystallography Open Database"}, "ground_state": {"method": "r²SCAN", "program": "dft", "energy_above_hull_meV_per_atom": 0, "magnetic_order": "none"}, "run_times": {"this_property": ["r²SCAN relaxation in a fixed cell for the elastic constants, 2 runs (5 atoms, 500 k-points, 1 step): 8 to 9 s each on 4 vCPUs (Intel Xeon)."]}}